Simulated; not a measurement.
{"formula": "NaBrO3", "space_group": "P2_13", "property": "the electronic and static permittivities, Born charges and optical vibrations at Γ", "method": {"name": "the dielectric response, starting from the crystal as relaxed in RPBE", "program": "our DFT code", "run_in": "RPBE", "as_run": ["Our DFT code calculated the response to a field and the vibrations at Γ by perturbation theory in RPBE, for the relaxed crystal."], "by_quantity": ["birefringence: RPBE, of the electrons alone, at long wavelengths; in size", "refractive index: RPBE, of the electrons alone, at long wavelengths"], "in_general": "Perturbation theory gives the electronic permittivity and, except in most magnets, the Born charges. Where it can't take the ground state's functional, another stands in. Harmonic vibrations give the ions' part. Against measurements, r²SCAN's electronic permittivity was typically 5% off (HSE06's 2%), at worst 31% high or 66% low, and the top frequency 3%. Across 120 crystals, r²SCAN's static permittivity was typically 4% off below 20, and 21% above. Our DFT code gives the electrons' response and force constants. A repeat uses VASP. Our own scripts take slopes where runs give only forces or Berry phases, impose symmetry and sum rules, find the modes, and apply Gonze and Lee's formulas."}, "notes": ["Our DFT code calculated the response to a field and the vibrations at Γ by perturbation theory in RPBE, for the relaxed crystal."], "values": {"electronic_permittivity": 2.47, "static_permittivity": 7.0, "refractive_index": 1.573, "birefringence": 0, "lowest_optical_vibration_at_Γ_in_cm⁻¹": 59, "highest_vibration_at_Γ_without_the_longitudinal_shift_in_cm⁻¹": 771, "highest_vibration_at_Γ_with_the_longitudinal_shift_in_cm⁻¹": 791}, "structure": {"cell": {"a": 7.059}, "sites": [["Na", "4a", 0.0749, 0.0749, 0.0749], ["Br", "4a", 0.4126, 0.4126, 0.4126], ["O", "12b", 0.0055, 0.2046, 0.4003]], "relaxed_in": "RPBE", "starting_structure": "a measured one from the Crystallography Open Database"}, "notes_on_the_results": {"notes": ["Electronic permittivity ε∞, with the ions held: 2.47. Well below the gap and above the vibrations, the mean gives a refractive index of 1.573.", "Born charges in e, as means over directions: Na +1.20, Br +2.24 (principal values +1.50, +2.61 and +2.61), O −1.15 (principal values −1.93, −0.78 and −0.73).", "Static permittivity, with the ions free and the cell held: 6.96. Of the 4.48 that the ions add to the mean, 1.14 comes from the vibration at 101 cm⁻¹ (kinetic energy 52% Na, 36% O and 12% Br), 0.86 from that at 119 cm⁻¹ (53% Na and 46% O) and 0.85 from that at 135 cm⁻¹ (65% Na, 24% O and 11% Br). The lowest vibration that adds 0.1 or more is at 66 cm⁻¹ (57% Br, 29% O and 14% Na), and adds 0.18. The polar vibrations' mean frequency, weighted by what each adds and taken over inverse squares, is 110 cm⁻¹.", "Optical vibrations at Γ, without the longitudinal shift, run from 59 to 771 cm⁻¹, and number 57. The lowest one's kinetic energy is 50% Br, 38% O and 12% Na, and the highest one's 85% O and 15% Br. With the field that a long polar wave brings, the highest frequency in any direction is 791 cm⁻¹, and that vibration's kinetic energy is 79% O and 21% Br."]}, "run_times": {"this_calculation": ["Our DFT code, RPBE DFPT Γ-point phonons, permittivity and Born charges with their ground state (20 atoms, 32 k-points): 70 s on 16 vCPUs (AMD EPYC)."]}}